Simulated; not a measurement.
{"formula": "Rb3Y3NpO8", "space_group": "R-3m", "property": "relaxed structure and formation energy", "method": {"name": "r²SCAN+U (U = 1 eV on Np)", "program": "dft", "known_error": "On 18 oxides and halides of Np and Pu in our tests, each left out of the fit of its elements' energies, it missed measured formation enthalpies by 0.04 eV per atom on average, but, partly against estimated enthalpies, it put some halides 0.05 to 0.27 too low."}, "notes": ["A learned potential took the relaxation's first steps, and DFT finished it. No distortion of lower symmetry was looked for, except any that an order of spins or orbitals brings, so the crystal may be unstable against one.", "The values with spin–orbit coupling rest on a further run, with no atom moved and the spins started along c. All the others leave it out.", "The hull is built from a list of measured and predicted phases of these elements, in the same method. Most of those were relaxed by a learned potential and then loosely by DFT, which in a few left the potential's cell as it was.", "The energies of the metals with a U, and of O₂, F₂ and Cl₂, each have a shift that is fitted to measured formation enthalpies.", "A label such as O1 counts that element's sites, in the structure's order.", "The formation energy is relative to bcc Rb, hcp Y (ferromagnetic in r²SCAN, unlike the real metal; the moments lower that metal by about 40 meV per Y atom), Np's fitted energy and O₂'s fitted energy.", "Our list of phases has no other structure of this formula, so none was compared.", "The moments on neptunium are the spins alone, without the orbital moment, which opposes the spin and is usually as large or larger. The real moments on neptunium, and their order, may be quite different, or they may vanish.", "Neptunium has no stable isotope, so this crystal is radioactive.", "The formation energy isn't corrected for spin–orbit coupling.", "In our tests on NpO₂ and PuO₂, the gap in r²SCAN+U was 0.9 to 1.4 eV too narrow (against the measured gaps in McCleskey et al., J. Appl. Phys. 113, 013515, 2013).", "With spin–orbit coupling a gap in r²SCAN+U is usually too narrow, so it needn't be nearer the real one than the gap without.", "r²SCAN+U can choose the wrong magnetic order, or give one to a crystal that really has none."], "caution": "Some of these results are doubtful; see the notes after them.", "values": {"formation_energy_eV_per_atom": -3.132, "energy_above_hull_meV_per_atom": 25, "band_gap_eV": 2.26, "gap_is_direct": false, "least_direct_gap_eV": 2.35, "density_g_per_cm3": 5.32, "volume_Å3_per_atom": 18.48, "magnetic_order": "ferromagnetic", "kind_of_order_is_decided_in_this_method": false, "net_moment_μB_per_formula_unit": 3.0, "band_gap_with_spin_orbit_eV": 2.13, "dimensions_of_bonding": 3, "is_polar": false, "nearest_neighbours_Å": {"Np–O": 2.26, "Y–O": 2.3, "Rb–O": 2.96}, "neighbours": {"Rb": "6 O at 2.96 Å", "Y": "6 O (2 at 2.30 and 4 at 2.31 Å) [YO₆ octahedron, angles 79 to 101°]", "Np": "6 O at 2.26 Å [NpO₆ octahedron, angles 82 to 98°]", "O1": "3 Y at 2.30 Å and 3 Rb at 2.96 Å", "O2": "1 Np at 2.26 Å, 2 Y at 2.31 Å and 2 Rb at 2.96 Å"}, "shortest_distances_of_other_pairs_Å": {"Rb–Rb": 3.48, "Y–Y": 3.48, "Y–Np": 3.48, "Rb–Y": 3.86, "Rb–Np": 3.86}, "lowest_mixture_of_other_formulas": [{"formula": "RbYO2", "space_group": "P6_3/mmc", "share_of_atoms": 0.8, "formation_energy_eV_per_atom": -3.031, "structure_is_by_analogy": true}, {"formula": "NpO2", "space_group": "Fm-3m", "share_of_atoms": 0.2, "formation_energy_eV_per_atom": -3.662, "structure_is_from": "the Materials Project"}], "energy_above_that_mixture_meV_per_atom": 25}, "structure": {"cell": {"a": 6.969, "c": 19.771}, "sites": [["Rb", "9d", 0.5, 0, 0.5], ["Y", "9e", 0.5, 0, 0], ["Np", "3a", 0, 0, 0], ["O", "6c", 0, 0, 0.2766], ["O", "18h", 0.163, 0.837, 0.0557]], "relaxed_in": "r²SCAN+U (U = 1 eV on Np)", "before_relaxation": {"source": "a calculated one from the Alexandria database", "space_group": "R-3m", "cell": {"a": 7.01, "c": 19.962}, "sites": [["Rb", "9d", 0.5, 0, 0.5], ["Y", "9e", 0.5, 0, 0], ["Np", "3a", 0, 0, 0], ["O", "6c", 0, 0, 0.2766], ["O", "18h", 0.1614, 0.8386, 0.0555]]}}, "notes_on_the_results": {"notes": ["Another state ties with parallel spins, which are shown by convention.", "The lowest orders that were compared lie within 1 meV per magnetic atom of each other, so in this method the crystal would order only below about 10 K, if at all, unless other pairs of spins couple more strongly.", "Through its 6 O, Y shares edges with 4 Y and 2 Np. Through its 6 O, Np shares edges with 6 Y. That count leaves out Rb.", "The magnetic order is undecided, since the lowest states are too close to rank with confidence.", "The gap depends on the order: in r²SCAN+U and on the same k-points, another state, with opposed spins and no net moment, has a gap that is 0.14 eV wider.", "Occupations of the f shells' natural orbitals, out of 1 for each spin, with U = 1 eV on Np: Np, majority 1.00 × 2, 0.99, 0.16, 0.13 × 2, 0.00 and minority 0.13, 0.09 × 2, 0.04, 0.03 × 2, 0.00. These 5f orbitals are found without spin–orbit coupling, which would mix them, so the real states are combinations of them.", "The electrons with a U may settle in several states, and this is the lowest that a search found in this cell.", "The band gap is indirect, from Γ to the zone-boundary point k = (0.5, 0, 0.5). Both edges of the gap belong to the majority spin. The least direct gap within one spin lies at Γ. Here k is in the reciprocal axes of the conventional cell."]}, "run_times": {"relaxation_and_ground_state": ["The learned potential PET-OMat, first guess at the structure, which DFT may not use (15 atoms): 10 s on 4 vCPUs (AMD EPYC).", "r²SCAN+U single point, 8 runs: from 11 s (15 atoms, 25 k-points, light settings) to 28 s (30 atoms, 16 k-points, spin-polarised, light settings) on 4 vCPUs, summing to 2.6 min.", "r²SCAN+U single point, 5 runs (spin-polarised): from 13 s (30 atoms, 18 k-points, light settings) to 69 s (30 atoms, 100 k-points) on 16 vCPUs (Intel Xeon), summing to 2.4 min.", "r²SCAN+U search for the lowest filling of the orbitals, 2 runs (15 atoms, 16 k-points, spin-polarised, light settings): 11 to 22 s each on 4 vCPUs (Intel Xeon).", "r²SCAN+U relaxation (15 atoms, 50 k-points, spin-polarised, 6 steps): 30 s on 16 vCPUs (Intel Xeon).", "r²SCAN+U single point with band energies, 2 runs (15 atoms, 200 k-points, spin-polarised): 16 s (bands at 8 k-points) and 20 s (bands at 32 k-points) on 16 vCPUs (Intel Xeon).", "r²SCAN+U single point with band energies (15 atoms, 25 k-points, bands at 11 k-points, spin-polarised): 30 s on 4 vCPUs (Intel Xeon).", "r²SCAN+U+SOC single point with band energies, 2 runs (15 atoms, 25 k-points): 42 s (bands at 11 k-points) and 6.0 min (with a search for the band edges over many further k-points) on 16 vCPUs (Intel Xeon).", "Together these used 3.0 vCPU-hours."]}}